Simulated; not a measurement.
{"material": "perovskite CaTiO₃ with 2 La for Ca and 2 Ga for Ti in 8 formula units, with its cations in a quasi-random order, stress-free", "wanted": "its permittivity, soft modes and gap, as a capacitor's dielectric", "series": ["perovskite ATiO₃ with 2 La for A and 2 Ga for Ti in 8 formula units, with its cations in a quasi-random order, stress-free: A changes", "perovskite CaTiO₃ with 2 La for Ca and 2 M for Ti in 8 formula units, with its cations in a quasi-random order, stress-free: M changes", "perovskite CaTiO₃ with 2 La for Ca in 8 formula units, made neutral, with its cations in a quasi-random order, stress-free: what makes it neutral changes", "perovskite CaTiO₃ with n times 1 La for Ca and 1 Ga for Ti, with its cations in a quasi-random order, stress-free: the share changes"], "method": "Plane-wave PAW DFT in VASP 6.6.1 (a patched build, r10), at 0 K and without spin, in a neutral periodic cell, Ca₆La₂Ti₆Ga₂O₂₄. It has a cutoff of 600 eV, mostly the GW potentials, a correction for Pulay stress, and 8 k-points, moved a quarter of a step off Γ. Its cations' order is the one in that cell whose pair correlations are nearest to a random alloy's. The learned potential PET-MAD searched for distortions from 34 shaken starts, and PBEsol relaxed its lowest 3 minima and went on from the lowest. As the cell repeats, its added La and Ga atoms form endless rows of sites under 4 Å apart. Each functional relaxed the atoms and the lattice itself, and went on downhill wherever a vibration at Γ was unstable, alone or with a strain, whose stiffness was taken from the learned potential. So only distortions with this cell's period were tried. Force constants are by central differences: along all 117 directions in PBEsol, and along the soft and polar ones (20 in r²SCAN+rVV10 and 20 in the LDA) in the others, with PBEsol's between the rest. Optical permittivities and Born charges are by perturbation theory, which VASP doesn't have for meta-GGAs. So each permittivity that is labelled r²SCAN+rVV10 has that functional's structure and forces, but PBEsol's optical part and Born charges on that structure. For fields of 1 MV/cm, the atoms are relaxed at fixed strain under the field's forces on their zero-field Born charges, with the symmetry that the field leaves. Gaps are on a finer mesh through Γ. A hybrid's is for the r²SCAN+rVV10 structure, as PBEsol's gap there plus the hybrid's change from it on a coarse mesh. The dielectric-dependent hybrid is PBE0 with its share of exact exchange set to 1 over PBEsol's mean optical permittivity there. In r²SCAN+rVV10 the force on an atom of Ga has a numerical ripple as it crosses the real-space grid. That was measured by sliding the whole crystal rigidly, at one k-point, and taken off the force constants, though some of it remains in the structure and in the values in a field. ", "definitions": "Permittivities are relative and at fixed strain, for one domain with classical ions at 0 K, and have no part from moving walls, hopping defects or carriers. a, b and c are the conventional axes of the ideal perovskite structure, as this cell deforms them. Where it shears them, values along a, b and c are along the three perpendicular directions that lie nearest to them. A mean is a third of the trace. A numerical range is for every force constant being 0.1 eV/Å² stiffer or softer, and a permittivity is given as over a value where a direction that carries a dipole is too flat to resolve. The permittivity between two fields is the change in electric displacement over the change in field, each applied to the relaxed cell. An axis's soft mode is the lowest transverse vibration that gives at least a tenth of the ions' permittivity along it, or else the one that gives most. Where several give about a tenth, a slight change in the forces can change which that is. A negative frequency is an imaginary one. A polar distortion is one that allows a polarisation which the ions on their ideal sites wouldn't, and may be only a dopant's off-centring. Shifts are from the nearest ideal sites, less the anions' mean shift. Their polarisation has no part from the electrons, and includes that of the atoms that move around a dopant or vacancy, which isn't ferroelectricity. Space groups hold within 0.012 Å, and coordinations are Hoppe's effective ones. A cell's framework is the bonds of the cations on Ti's sites, up to 1.3 times each one's mean length. The cell counts as its phase while it keeps most of the ideal framework's bonds, gains few others, and keeps roughly its shape, so it may be tilted, distorted, or rebuilt around a dopant.", "known_errors": ["Against measurements, where the first method is judged by marks that were set beforehand. In these checks alone, a cell with any polar distortion counts as having a 1/ε of 0, since none of the measured crystals is ferroelectric.", "1/ε of titanates and KTaO₃ at room temperature, in r²SCAN+rVV10, PBEsol and the LDA: 5 values are off by a mean 46%, 61% and 32%, or with signs −43%, −61% and −12% (mark 20%). That misses. Scored again afterwards, with each polar cell's own permittivity: 5 values are off by a mean 36%, 42% and 32%, or with signs −33%, −41% and −12%.", "1/ε of rutile, titanates and BaZrO₃ under 50 K, in r²SCAN+rVV10, PBEsol and the LDA: 6 values are off by a mean 32%, 49% and 31%, or with signs −27%, −49% and −2.7% (mark 20%). That misses.", "1/ε between undoped oxides or their axes, in r²SCAN+rVV10, PBEsol and the LDA: 20 changes are off by 23%, 24% and 26% of their mean size (mark 50%); the sign is right in 20, 20 and 20 of 20 (mark 80%). That passes. Scored again afterwards, with each polar cell's own permittivity: 20 changes are off by 24%, 26% and 26% of their mean size; the sign is right in 20, 19 and 20 of 20.", "1/ε with doping or alloying, in rutile, perovskites and MgO, where Al in rutile has only a sign, in r²SCAN+rVV10, PBEsol and the LDA: 7 changes are off by 132%, 122% and 136% of their mean size (mark 50%); the sign is right in 8, 5 and 7 of 10 (mark 80%). That misses. Scored again afterwards, with each polar cell's own permittivity: 7 changes are off by 62%, 72% and 63% of their mean size; the sign is right in 8, 6 and 7 of 10.", "Whether a crystal, alloy or strained film is ferroelectric when cold, in r²SCAN+rVV10, PBEsol and the LDA: it's right in 17, 15 and 17 of 19 (mark 80%). That passes.", "SrTiO₃'s permittivity between ±1 MV/cm at room temperature, from a fit that is probably extrapolated, and which of two directions in rutile a field lowers more, in r²SCAN+rVV10, PBEsol and the LDA: 1 value is off by 39%, 54% and 17%, or with signs 39%, 54% and 17% (mark 30%); the sign is right in 1, 1 and 1 of 1 (mark 100%). That misses.", "Undoped oxides' soft modes at room temperature, in r²SCAN+rVV10, PBEsol and the LDA: 11 values are off by a mean 17%, 27% and 15%, or with signs −14%, −27% and −9% (mark 15%). That misses.", "Undoped oxides' lattice constants at room temperature, in r²SCAN+rVV10, PBEsol and the LDA: 12 values are off by a mean 0.2%, 0.3% and 1.2%, or with signs −0.2%, −0.3% and −1.2% (mark 0.5%). That passes.", "Undoped oxides' optical permittivity, which for the first method is PBEsol's on its structure, in r²SCAN+rVV10, PBEsol and the LDA: 7 values are off by a mean 15%, 16% and 15%, or with signs 15%, 16% and 15% (mark 10%). That misses.", "Undoped oxides' gaps, mostly optical ones, in HSE06, the dielectric-dependent hybrid, r²SCAN+rVV10, PBEsol and the LDA: 18 values are off by a mean 8%, 6%, 29%, 42% and 40%, or with signs −2.6%, 3.0%, −29%, −42% and −40% (mark 10%); 11 changes are off by 38%, 20%, 38%, 48% and 43% of their mean size (mark 50%); the sign is right in 10, 11, 10, 9 and 10 of 11 (mark 80%). That passes.", "Undoped CaTiO₃'s permittivity in r²SCAN+rVV10 is about 290 to 590 along its axes, against a measured 170 at room temperature (quoted by Železný and others).", "A ferroelectric cell's permittivity is that of one frozen domain. So a dopant or strain that makes it more polar can lower it here, and yet raise it at room temperature, by bringing the Curie point nearer. No such permittivity has a check against measurements.", "A finer k-mesh moved a soft mode's force constant by up to 0.1 eV/Å² in rutile, anatase and SrTiO₃, which is about 3% of a permittivity of 100, and 30% of one of 1,000. Equivalent axes can differ by as much. Four cases were repeated whole on finer meshes, which moved their gaps by under 1%.", "In the first 63 repeats in Quantum ESPRESSO, with other potentials, PBEsol's 1/ε differed by a median 3%. Soft crystals differed more: KTaO₃'s permittivity was about 330 here and 2,500 there, and BaO's 109 and 75.", "A doped cell is one arrangement, and not an average over them. So the arrangement, and the cell's shape, can decide the sign of a change, and of a trend with the share.", "The learned potential slightly favours polar forms. Of the first 135 cells that were searched again from another seed, two ended lower, by 1 and 4 meV per formula unit. "], "doubts": ["Some of these results are doubtful; see the notes after them."], "principal_static_permittivities": {"LDA": [61.2, 114, 136]}, "its_share_of_the_ions'_permittivity": {"LDA": [0.32, 0.21, 0.12]}, "gap_eV": {"LDA": 2.29, "HSE06": 3.85, "dielectric-dependent hybrid": 3.89}, "dielectric-dependent_hybrid's_share_of_exact_exchange": 0.173, "space_group": {"r²SCAN+rVV10": "Pm, with a polar distortion", "PBEsol": "Pm, with a polar distortion", "LDA": "Pm, with a polar distortion"}, "a_b_c_A": {"LDA": [3.786, 3.803, 3.795]}, "angles_deg": {"LDA": [90.6, 90.0, 90.0]}, "volume_per_formula_unit_A3": {"LDA": 54.63}, "polarisation_of_the_ions'_shifts_by_formal_charges_uC_per_cm2": {"LDA": 1.1}, "changes": {"from": "perovskite CaTiO₃, stress-free", "the gap, in eV": {"LDA": -0.13, "HSE06": -0.12, "dielectric-dependent hybrid": 0.03, "methods_agree_on_the_sign": "no"}}, "notes_on_the_results": {"doubts": ["In PBEsol a vibration that carries a dipole is so soft that the static permittivity along c (the most polarisable axis in PBEsol) is uncertain by more than 20%.", "The functionals differ more than twofold on the static permittivity along c (the most polarisable axis in PBEsol).", "In r²SCAN+rVV10 and PBEsol a field of 1 MV/cm seems to switch the cell to another polarisation or form, which may even lie slightly lower, so the permittivity between the fields includes that jump, and may not be reversible.", "In r²SCAN+rVV10, PBEsol and the LDA the cell is polar, so its permittivity may be a frozen ferroelectric's, and far from that at room temperature."]}, "run_times": ["a search with the learned potential PET-MAD, 3 runs (20 to 40 atoms): 93 to 224 s each on 16 vCPUs (AMD EPYC).", "PBEsol relaxation in VASP, 4 runs (40 atoms): 345 to 832 s each on 32 vCPUs (AMD EPYC, Intel Xeon).", "PBEsol forces on displaced atoms in VASP, 8 runs (40 atoms): 1,169 to 2,299 s each on 32 vCPUs (AMD EPYC, Intel Xeon).", "r²SCAN+rVV10 relaxation in VASP (40 atoms): 1,268 s on 32 vCPUs (AMD EPYC).", "PBEsol permittivity and Born charges by perturbation theory in VASP, 2 runs (40 atoms): 1,642 to 1,727 s each on 32 vCPUs (AMD EPYC).", "r²SCAN+rVV10 forces on displaced atoms in VASP, 6 runs (40 atoms): 846 to 1,306 s each on 32 vCPUs (AMD EPYC, Intel Xeon).", "r²SCAN+rVV10 forces on a crystal that slides across the grid in VASP, 4 runs (20 to 40 atoms): 327 to 1,840 s each on 16 vCPUs (AMD EPYC, Intel Xeon).", "r²SCAN+rVV10 relaxation under constant forces in VASP, 5 runs (40 atoms): 1,082 to 2,488 s each on 32 vCPUs (AMD EPYC).", "r²SCAN+rVV10 levels on a fine mesh in VASP (40 atoms): 1,006 s on 32 vCPUs (AMD EPYC).", "PBEsol relaxation under constant forces in VASP, 2 runs (40 atoms): 505 to 799 s each on 32 vCPUs (AMD EPYC).", "PBEsol levels on a fine mesh in VASP, 2 runs (40 atoms): 368 to 543 s each on 32 vCPUs (AMD EPYC, Intel Xeon).", "LDA relaxation in VASP (40 atoms): 750 s on 32 vCPUs (AMD EPYC).", "LDA forces on displaced atoms in VASP, 3 runs (40 atoms): 217 to 1,497 s each on 32 vCPUs (AMD EPYC, Intel Xeon).", "LDA permittivity and Born charges by perturbation theory in VASP (40 atoms): 1,287 s on 32 vCPUs (AMD EPYC).", "LDA relaxation under constant forces in VASP, 2 runs (40 atoms): 426 to 519 s each on 32 vCPUs (AMD EPYC).", "LDA levels on a fine mesh in VASP (40 atoms): 546 s on 32 vCPUs (AMD EPYC).", "HSE06 single point in VASP, 3 runs (20 to 40 atoms): 429 to 1,664 s each on 32 vCPUs (AMD EPYC).", "dielectric-dependent hybrid single point in VASP (40 atoms): 860 s on 32 vCPUs (AMD EPYC).", "PBEsol relaxation in VASP, 5 runs (20 atoms): 103 to 456 s each on 16 vCPUs (AMD EPYC, Intel Xeon).", "PBEsol forces on displaced atoms in VASP, 4 runs (20 atoms): 582 to 747 s each on 16 vCPUs (AMD EPYC).", "r²SCAN+rVV10 relaxation in VASP, 2 runs (20 atoms): 630 to 1,291 s each on 16 vCPUs (AMD EPYC).", "PBEsol permittivity and Born charges by perturbation theory in VASP, 2 runs (20 atoms): 640 to 872 s each on 16 vCPUs (AMD EPYC).", "r²SCAN+rVV10 forces on displaced atoms in VASP, 6 runs (20 atoms): 498 to 1,835 s each on 16 vCPUs (AMD EPYC, Intel Xeon).", "LDA relaxation in VASP, 2 runs (20 atoms): 128 to 141 s each on 16 vCPUs (AMD EPYC).", "LDA forces on displaced atoms in VASP, 4 runs (20 atoms): 151 to 623 s each on 16 vCPUs (AMD EPYC, Intel Xeon).", "PBEsol levels on a fine mesh in VASP, 2 runs (20 atoms): 107 to 323 s each on 16 vCPUs (AMD EPYC, Intel Xeon)."]}